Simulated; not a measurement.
{"formula": "CoNi3Si8", "space_group": "Pm-3m", "property": "Bader charges", "method": {"name": "r²SCAN, with Bader's analysis of the density", "program": "our DFT code", "known_error": "In our tests on over 100 crystals, our DFT code's and VASP's mean charges of an element differed by 0.01 e in the median, and by about 0.3 e at most, in perchlorates, where our DFT code's match a calculation with all the electrons."}, "notes": ["A Bader charge is not an oxidation state: in a salt it's usually smaller, and in an alloy it also counts how the atoms share the space.", "Our own script averages the atoms' charges, and gives any maximum of the density on a bond between two like atoms of a non-metal or metalloid to those atoms.", "Electrons between the atoms, as in an electride, count as an atom's unless the density has a maximum there."], "structure": {"cell": {"a": 5.351}, "sites": [["Co", "1a", 0, 0, 0], ["Ni", "3c", 0, 0.5, 0.5], ["Si", "8g", 0.2481, 0.2481, 0.2481]], "relaxed_in": "r²SCAN", "starting_structure": "an ordered model of a disordered alloy, made by putting other elements into a structure from the Materials Project or the Crystallography Open Database and relaxing it with the learned potential PET-OMat"}, "values": {"mean_charges_e": {"Co": -1.06, "Ni": -1.08, "Si": 0.54}, "mean_basin_volumes_Å3": {"Co": 13.1, "Ni": 13.4, "Si": 12.5}}, "ground_state": {"method": "r²SCAN", "program": "our DFT code", "energy_above_hull_meV_per_atom": 0, "magnetic_order": "none"}, "run_times": {"this_property": ["Our DFT code, r²SCAN single point with Bader charges (12 atoms, 9×9×9 k-mesh): 43 s on 4 vCPUs (AMD EPYC)."]}}